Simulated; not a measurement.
{"formula": "Ta2Ga3Al3", "space_group": "P-4m2", "property": "optical response and colour of a metal", "method": {"name": "r²SCAN", "program": "dft", "known_error": "In our tests on 21 metals, its reflectance near 633 nm missed the measured one by 4 percentage points in the median, but by 19 to 28 in copper, TiN and AuAl₂, and in an earlier test by 38 in VN."}, "notes": ["The spectrum is that of independent particles, without local fields or spin–orbit coupling. The free electrons' damping isn't calculated, but taken as 0.1 eV. The transitions between bands are smeared by 0.1 eV, and their lifetimes, which would smooth peaks and dips, are left out.", "A reflectance is a flat surface's at normal incidence, and the colour is that of its mirror reflection in daylight. They and ε are means over polarisations. The film is free-standing and has that mean ε, and the sunlight is AM1.5G. The sphere is far smaller than the wavelength, and a value for a range is a mean over photon energy.", "The lowest plasmon is taken as the first energy at which ε₁ rises through zero with an ε₂ under 2, or under 5 if that zero is sharp. The strongest peak of energy loss can lie far higher. Over 8 eV ε₁ often grazes zero, so the plasmon can be many eV wide, and another zero could have counted. Its energy hasn't been tested against measurement."], "structure": {"cell": {"a": 3.804, "c": 8.614}, "sites": [["Ta", "2g", 0, 0.5, 0.2497], ["Ga", "1a", 0, 0, 0], ["Ga", "2g", 0, 0.5, 0.7428], ["Al", "1b", 0.5, 0.5, 0], ["Al", "1c", 0.5, 0.5, 0.5], ["Al", "1d", 0, 0, 0.5]], "relaxed_in": "r²SCAN", "starting_structure": "a calculated one, made by putting other elements into a structure from the Materials Project or the Crystallography Open Database and relaxing it with the learned potential PET-OMat"}, "values": {"unscreened_plasma_energy_of_free_electrons_eV": 2.02, "least_unscreened_plasma_energy_over_polarisations_eV": 1.88, "polarisation_of_plasmon_and_onset": "none, as they are those of the mean ε", "lowest_plasmon_eV": 17.94, "interband_onset_eV": null, "reflectance_percent": {"450 nm": 56, "550 nm": 53, "633 nm": 52, "650 nm": 52}, "permittivity_at_633_nm": {"ε1": 26, "ε2": 24}, "interband_ε2": {"0.5 eV": 8.6, "0.75 eV": 6.9, "1 eV": 12, "1.25 eV": 13, "1.5 eV": 12, "2 eV": 25, "3 eV": 29, "5 eV": 17}, "colour_CIELAB": {"L*": 78, "a*": 1, "b*": -2, "C*": 3}, "sunlight_absorbed_by_an_opaque_piece_percent": 49, "daylight_through_a_10_nm_film_percent": 15, "width_of_hyperbolic_range_eV": 0.0, "absorption_of_a_small_sphere_in_water_um2_per_um3": {"400 to 700 nm": 5.4, "700 to 1350 nm": 1.9}, "mean_interband_ε2_from_800_to_2500_nm": 10}, "ground_state": {"method": "r²SCAN", "program": "dft", "energy_above_hull_meV_per_atom": 0, "magnetic_order": "none"}, "notes_on_the_results": {"notes": ["The free electrons' plasma energy is 2.02 eV (2.1 across c and 1.9 along c). The mean ε₁ first rises through zero at 0.43 eV, but with an ε₂ of 19 that is too damped to count as a plasmon. The lowest zero that is sharp, or has little loss, is the plasmon at 17.94 eV.", "Up to 8 eV, the mean ε₂ of the transitions between bands has a local peak of 32 at 3.2 eV. It is already over 1 at 0.3 eV, the lowest energy that is looked at, so no onset is given. A clear window, in which it stays under 1 just above the plasmon, is looked for only where the plasmon lies under 5 eV.", "At 633 nm, by axis, ε is 23 + 17i across c and 32 + 38i along c. Depending on the polarisation, it reflects 49% across c and 60% along c, a contrast of 11 points.", "The absorption of a small sphere of it in water has no strong, clear peak between 0.5 and 5 eV, but rises to 32 μm² per μm³ by 5 eV. The sphere's plasmon needs ε₁ near −3.5 and a small ε₂.", "From 2.76 eV to 3.95 eV, ε₁ is negative for one polarisation and positive for another, and that is the widest of several such stretches. But to count as hyperbolic it has to be larger in size than ε₂ in both, and no such range is 0.05 eV wide. Within that stretch it comes nearest at 3.43 eV, where ε is 4.7 + 31i across c and −3.5 + 24i along c."]}, "run_times": {"this_property": ["r²SCAN single point with independent-particle optics (8 atoms, 486 k-points, 88 bands, k·p interpolation between the k-points): 63 s on 4 vCPUs (AMD EPYC)."]}}